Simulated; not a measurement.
{"formula": "LaOs2", "space_group": "P6_3/mmc", "property": "a calculation that gave no result", "of": "relaxed structure and ground state", "method": {"name": "HSE06", "program": "VASP 6.6.1", "in_general": "The crystal is relaxed with density functional theory in VASP, a plane-wave PAW code, using HSE06, a hybrid functional with a quarter of exact exchange at short range, with spin. DFT starts from a learned potential's guess (PET-MAD or PET-OMat) where that lies near the starting structure, and from the starting structure too where the guess goes far. A few collinear magnetic orders are tried wherever a moment survives, and the relaxation keeps the starting symmetry unless such an order lowers it. All this is at 0 K, for perfectly ordered crystals, without zero-point energy, spin–orbit coupling, a Hubbard U or long-range dispersion forces. VASP gives the energies, forces and stresses, and our own optimiser moves the atoms and the cell, with the stress corrected for the finite cutoff."}, "notes": ["Its times may leave out other runs that it had begun."], "structure": {"relaxed_in": null, "starting_structure": "a calculated one from the Materials Project", "before_relaxation": {"space_group": "P6_3/mmc", "cell": {"a": 5.346, "c": 9.327}, "sites": [["La", "4f", "1/3", "2/3", 0.0651], ["Os", "2a", 0, 0, 0], ["Os", "6h", 0.8308, 0.6616, 0.25]]}}, "notes_on_the_results": {"notes": ["The cell is over our size limit for HSE06 in VASP, which counts its volume, electrons and k-points."]}, "run_times": {"this_calculation": ["VASP, r²SCAN single point, 8 runs (12 atoms, light settings): from 9.1 min (32 k-points, spin-polarised) to 17 min (144 k-points, spin-polarised) on 4 vCPUs, summing to 1.7 h.", "VASP, r²SCAN single point, 2 runs (12 atoms): 4.2 min (144 k-points, spin-polarised, light settings) and 6.2 min (320 k-points) on 16 vCPUs (AMD EPYC).", "The learned potential PET-OMat, finite-difference Hessian to precondition DFT's relaxation (12 atoms): 10 s on 4 vCPUs (AMD EPYC).", "VASP, r²SCAN relaxation (12 atoms, 144 k-points, 6 steps): 28 min on 16 vCPUs (AMD EPYC).", "Together these used 17 vCPU-hours."]}}